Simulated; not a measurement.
{"formula": "SbSeI", "space_group": "Pnma", "property": "an insulator's quasiparticle gap, as photoemission measures it", "method": {"name": "G₀W₀, starting from the crystal as relaxed in r²SCAN+rVV10", "program": "dft", "settings": {"start": "PBE"}, "as_run": ["G₀W₀ from PBE, by the DFT code, on the structure that r²SCAN+rVV10 relaxed in the DFT code, with the screening's full dependence on frequency and without spin–orbit coupling or phonons."], "by_quantity": ["band gap, least direct gap: G₀W₀ from PBE"], "in_general": "One step of many-body perturbation theory corrects a starting functional's band edges for screened exchange and correlation. Excitons, phonons and spin–orbit coupling, which usually lower absorption edges, are left out. Started from r²SCAN it averaged 0.1 eV above 24 simple solids' measured gaps, and started from HSE06 0.3, scattering by 0.2. From r²SCAN, shallow filled d levels left gaps too narrow, by 1.4 eV in CuCl and 0.5 in ZnO, probably partly because our basis is incomplete. The DFT code calculates the quasiparticle levels. Our own scripts extrapolate them in plane waves and k-points, interpolate the corrections onto the crystal's denser bands, and for heavy atoms may estimate spin–orbit coupling from its effect in r²SCAN.", "caveats": ["One step of GW depends on its start. From PBE it usually leaves gaps too narrow, most with shallow filled d levels, or where it more than doubles PBE's gap."]}, "notes": ["G₀W₀ from PBE, by the DFT code, on the structure that r²SCAN+rVV10 relaxed in the DFT code, with the screening's full dependence on frequency and without spin–orbit coupling or phonons."], "structure": {"cell": {"a": 8.833, "b": 4.14, "c": 10.506}, "sites": [["Sb", "4c", 0.1151, 0.25, 0.1293], ["Se", "4c", 0.3355, 0.25, 0.4539], ["I", "4c", 0.0158, 0.25, 0.6744]], "relaxed_in": "r²SCAN+rVV10", "starting_structure": "a measured one from the Crystallography Open Database"}, "values": {"band_gap_by_G₀W₀_from_PBE_in_eV": 2.04, "least_direct_gap_by_G₀W₀_from_PBE_in_eV": 2.09, "excess_of_the_least_direct_gap_over_the_band_gap_by_G₀W₀_from_PBE_in_eV": 0.05}, "notes_on_the_results": {"notes": ["Band gap by G₀W₀: 2.04 eV, indirect, from a point near k = (0, 0, 0.43) to the zone-boundary point k = (0.5, 0, 0.5). The least direct gap is 2.09 eV, at a point near k = (0.27, 0, 0.36). Other k-points, in another valley or along a flat band, lie so near an edge in energy that whether the gap is direct is too close to tell. Taken at face value, the valence band is 0.03 eV lower at a point near k = (0.33, 0, 0.11) than at a point near k = (0, 0, 0.43). Here k is in the reciprocal axes of the conventional cell.", "In PBE, G₀W₀'s two edge states lie 1.37 eV apart. With bare exact exchange in place of PBE's exchange and correlation they would lie 6.7 eV apart, so screening takes back 4.6 eV. The quasiparticles' weights Z are 0.74 at the top and 0.77 at the bottom.", "Convergence: 20 k-points, with the screening and the empty bands cut off at 100 eV, give an unconverged 1.96 eV. Extrapolating the mesh, from 8 and 20 points, changes that by 0.00 eV. Extrapolating the basis, by runs with harder PAW files and cutoffs of up to 260 eV on a coarser mesh, and by a remainder that is fitted to higher cutoffs in small cells, changes it by +0.08 eV. The numerical error is about ±0.06 eV, mostly from the basis.", "Spin–orbit coupling narrows r²SCAN's gap by 0.16 eV."], "on_the_method": {"caveats": ["The numerical error is about ±0.06 eV, mostly from the basis."], "uncertainty_of_the_calculation": {"band gap": "0.06 eV"}}}, "run_times": {"this_calculation": ["G₀W₀@PBE quasiparticle energies with their ground state, 4 runs (12 atoms): from 65 s (2 k-points, 968 bands, 100 eV screening cutoff) to 22 min (2 k-points, 1,957 bands, 165 eV screening cutoff) on 4 vCPUs (AMD EPYC), summing to 32 min.", "G₀W₀@PBE quasiparticle energies with their ground state, 2 runs (12 atoms): 10 min (20 k-points, 968 bands, 100 eV screening cutoff) and 15 min (2 k-points, 3,765 bands, 260 eV screening cutoff) on 16 vCPUs (AMD EPYC).", "r²SCAN+rVV10 single point with band energies (12 atoms, 36 k-points, bands at 9 k-points): 7 s on 4 vCPUs (AMD EPYC).", "r²SCAN single point, 2 runs (12 atoms): 7 s (36 k-points) and 10 s (108 k-points) on 4 vCPUs (AMD EPYC).", "r²SCAN single point with band energies, 2 runs (12 atoms, 36 k-points): 11 s (bands at 68 k-points) and 27 s (bands at 49 k-points) on 16 vCPUs.", "r²SCAN single point with band energies, 3 runs (12 atoms, 36 k-points): from 7 s (bands at 5 k-points) to 10 s (bands at 31 k-points) on 4 vCPUs (AMD EPYC), summing to 26 s.", "r²SCAN+SOC single point with band energies (12 atoms, 36 k-points, with a search for the band edges over many further k-points): 32 s on 16 vCPUs (AMD EPYC).", "Together these used 9.2 vCPU-hours."]}}